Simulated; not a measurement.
{"formula": "Li2SbSe3", "space_group": "C2/m", "property": "Bader charges", "method": {"name": "r²SCAN, with Bader's analysis of the density", "program": "our DFT code", "known_error": "In our tests on over 100 crystals, our DFT code's and VASP's mean charges of an element differed by 0.01 e in the median, and by about 0.3 e at most, in perchlorates, where our DFT code's match a calculation with all the electrons."}, "notes": ["A Bader charge is not an oxidation state: in a salt it's usually smaller, and in an alloy it also counts how the atoms share the space.", "Our own script averages the atoms' charges, and gives any maximum of the density on a bond between two like atoms of a non-metal or metalloid to those atoms.", "Electrons between the atoms, as in an electride, count as an atom's unless the density has a maximum there.", "The values leave out spin–orbit coupling."], "structure": {"cell": {"a": 6.754, "b": 11.72, "c": 6.865, "beta": 109.16}, "sites": [["Li", "2a", 0, 0, 0], ["Li", "2d", 0, 0.5, 0.5], ["Li", "4g", 0, 0.3137, 0], ["Sb", "4h", 0, 0.1651, 0.5], ["Se", "4i", 0.2446, 0, 0.7578], ["Se", "8j", 0.2482, 0.3326, 0.7461]], "relaxed_in": "r²SCAN", "starting_structure": "a calculated one from the Alexandria database"}, "values": {"mean_charges_e": {"Li": 0.9, "Sb": 1.17, "Se": -0.99}, "mean_basin_volumes_Å3": {"Li": 3.9, "Sb": 19.5, "Se": 33.7}}, "ground_state": {"method": "r²SCAN", "program": "our DFT code", "energy_above_hull_meV_per_atom": 33, "magnetic_order": "none"}, "run_times": {"this_property": ["Our DFT code, r²SCAN single point with Bader charges (12 atoms, 360 k-points): 17 s on 16 vCPUs (Intel Xeon)."]}}